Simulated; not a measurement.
{"formula": "Mn2Co2NiRhAl2", "space_group": "P-4m2", "property": "plasma frequency and Fermi velocity", "method": {"name": "r²SCAN", "program": "The DFT code and BoltzTraP2 26.3.1", "known_error": "In our tests on 28 metals, its plasma frequencies missed the measured ones by 13% in the median and were mostly too high, most of all in the magnets Fe and FeSn, at 1.7 and 2.6 times the measured."}, "notes": ["BoltzTraP2 interpolated the bands from 205 irreducible k-points. The sums over the Fermi surface are at 300 K, without spin–orbit coupling. The plasma frequency is Drude's, unscreened. All electrons are taken to have one mean free path λ, which isn't calculated. Correlations that make electrons heavier are left out.", "These are the figures of the magnetic order that is given, and can change much with that order.", "The remaining notes are on the crystal's structure and ground state.", "r²SCAN puts the magnetic metals Cr, Fe and Co too low in energy beside many of their compounds, so one that has been made can seem unstable, most of all where that element is among its competing phases.", "r²SCAN can give a metal moments that are too large, or that the real one lacks, and can choose the wrong order."], "structure": {"cell": {"a": 4.098, "c": 5.8}, "sites": [["Mn", "2g", 0, 0.5, 0.242], ["Co", "1a", 0, 0, 0], ["Co", "1c", 0.5, 0.5, 0.5], ["Ni", "1b", 0.5, 0.5, 0], ["Rh", "1d", 0, 0, 0.5], ["Al", "2g", 0, 0.5, 0.7531]], "relaxed_in": "r²SCAN", "starting_structure": "a calculated one from the Open Quantum Materials Database"}, "values": {"plasma_frequency_eV": 3.72, "rms_fermi_velocity_1e5_m_per_s": 4.66, "resistivity_times_mean_free_path_1e-16_ohm_m2": 17.7, "lowest_plasma_frequency_eV": 3.64, "highest_plasma_frequency_eV": 3.76, "resistivity_times_mean_free_path_along_best_axis_1e-16_ohm_m2": 17.4, "resistivity_times_mean_free_path_along_worst_axis_1e-16_ohm_m2": 18.5, "spin_polarisation_of_current_percent": 86}, "ground_state": {"method": "r²SCAN", "program": "dft", "energy_above_hull_meV_per_atom": 53, "magnetic_order": "ferromagnetic"}, "notes_on_the_results": {"notes": ["The plasma frequency is 3.76 eV in the ab plane and 3.64 along c, with a root mean square of 3.72.", "The resistivity times λ is 17.4 × 10⁻¹⁶ Ω m² in the ab plane and 18.5 along c, with a harmonic mean of 17.7.", "The mean plasma frequency is 3.59 eV for the majority spin and 0.98 eV for the minority spin, which add in squares. In these sums the two spins have 0.23 and 0.06 states per eV and atom, with root-mean-square velocities of 5.09 and 2.62 × 10⁵ m/s. With one relaxation time, the current's spin polarisation is 86%, in favour of the majority spin."]}, "run_times": {"this_property": ["r²SCAN single point with band energies, 3 runs (8 atoms, 864 k-points, spin-polarised): from 15 s (bands at 84 k-points) to 29 s (bands at 320 k-points) on 16 vCPUs (AMD EPYC), summing to 67 s.", "BoltzTraP2, band interpolation and Boltzmann transport, 2 runs (8 atoms, 11 bands): 12 s (84 irreducible k-points) and 12 s (205 irreducible k-points) on 4 vCPUs (AMD EPYC).", "Together these used 19 vCPU-minutes."]}}